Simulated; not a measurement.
{"formula": "Li4Pa3PuSe8", "space_group": "R-3m", "property": "Bader charges", "method": {"name": "r²SCAN, with Bader's analysis of the density", "program": "our DFT code", "known_error": "In our tests on over 100 crystals, our DFT code's and VASP's mean charges of an element differed by 0.01 e in the median, and by about 0.3 e at most, in perchlorates, where our DFT code's match a calculation with all the electrons."}, "notes": ["A Bader charge is not an oxidation state: in a salt it's usually smaller, and in an alloy it also counts how the atoms share the space.", "Our own script averages the atoms' charges, and gives any maximum of the density on a bond between two like atoms of a non-metal or metalloid to those atoms.", "The values leave out spin–orbit coupling.", "The remaining notes are on the crystal's structure and ground state.", "Few compounds of Pa have been made, so a missing competing phase is likelier than usual.", "A partly filled 5f shell has several states in r²SCAN, and a calculation can end in one that is up to 0.1 eV per atom above the lowest, with another gap and another ranking of the magnetic orders.", "The ground state's moments on protactinium and plutonium are the spins alone, without the orbital moments that spin–orbit coupling brings. The real moments on protactinium and plutonium, and their order, may be quite different, or they may vanish.", "r²SCAN puts the filled 5f levels of protactinium and plutonium too high and the empty ones too low, so the real gap may be much wider than r²SCAN's.", "r²SCAN can choose the wrong magnetic order, or give one to a crystal that really has none."], "structure": {"cell": {"a": 8.058, "c": 20.109}, "sites": [["Li", "3a", 0, 0, 0], ["Li", "9e", 0.5, 0, 0], ["Pa", "9d", 0.5, 0, 0.5], ["Pu", "3b", 0, 0, 0.5], ["Se", "6c", 0, 0, 0.2549], ["Se", "18h", 0.1644, 0.8356, 0.0793]], "relaxed_in": "r²SCAN", "starting_structure": "a calculated one from the Alexandria database"}, "values": {"mean_charges_e": {"Li": 0.91, "Pa": 1.87, "Pu": 1.52, "Se": -1.34}, "mean_basin_volumes_Å3": {"Li": 4.0, "Pa": 22.3, "Pu": 21.7, "Se": 34.0}}, "ground_state": {"method": "r²SCAN", "program": "our DFT code", "energy_above_hull_meV_per_atom": 29, "magnetic_order": "antiferromagnetic"}, "run_times": {"this_property": ["Our DFT code, r²SCAN single point with Bader charges (32 atoms, 338 k-points, spin-polarised): 8.0 min on 16 vCPUs (Intel Xeon)."]}}